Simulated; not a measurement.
{"title": "On bare CoO(100), one Co atom takes 2 Cl and then 2 NH₃", "sort": "ligand addition", "process": "A model of a step in thermal atomic layer etching. Materials and reagents are varied systematically, so this pair needn't be a known or workable etch.", "surface": "bare CoO(100). The reacting atom is one of the top Co atoms, chosen for its low coordination. It starts with 5 O as neighbours.", "notation": "Each energy is that of its equation's right side less the left, so it's negative where energy is released. What isn't in square brackets is a gas.", "series": [{"series": "On oxides, a metal atom takes 2 Cl and then 2 NH₃", "what_changes": "the surface", "here": "bare CoO(100)"}, {"series": "On the (100) face of a rock-salt oxide, a metal atom takes 2 Cl and then 2 NH₃", "what_changes": "the compound", "here": "CoO"}, {"series": "On bare CoO(100), one Co atom takes 2 Cl and then 2 of a neutral base", "what_changes": "the ligand", "here": "NH₃"}, {"series": "On bare CoO(100), one Co atom takes 2 Cl and then one NH₃ after another", "what_changes": "their number", "here": 2}], "method": {"slab": "The slab was cut from the crystal, at r²SCAN+rVV10's lattice, as a stoichiometric and nonpolar one whose ending the learned potential PET-MAD chose. Both its sides were relaxed in r²SCAN+rVV10 before its lowest atoms were held. Its ions start in high spin, in an antiferromagnetic order. The searches for lower electronic states keep that order, and no Hubbard U is used. For this record DFT relaxed all but the 32 held atoms of the slab's 128 (Co₆₄O₆₄), in a periodic cell of 11.94 by 12.27 Å at 76° (1.42 nm²) that is 25 Å high.", "dft": "Plane-wave PAW DFT in our DFT code, with a cutoff of 570 eV (around which the plane waves fade out), the Γ point alone, Gaussian smearing of 0.02 eV and a dipole correction. Each gas is one molecule in a box, at the same cutoff. Structures were converged on r²SCAN+rVV10's own forces, to 0.03 eV/Å unless a doubt says otherwise, by our optimiser, in which a learned potential only chooses the next point. Each energy is then a single point with a search for lower electronic states, magnetic ones included. The values in HSE06-D3(BJ), rev-vdW-DF2 and RPBE are such single points on r²SCAN+rVV10's structures, and not those methods' own minima or saddles. RPBE has no dispersion term, so can put a state that dispersion binds, as it does a large adsorbed molecule, far too high.", "search": "Each changed surface was searched with the potential PET-MAD-S 1.6, learned from r²SCAN without spin, with D3(BJ) added, in 480 to 864 relaxations from random starts, short hot dynamics, ligands placed anew, hops of anions and hops of protons. That potential was shown Mg in place of Co, and Zn for the reacting atom. The lowest forms were then annealed and ranked again by a second learned potential, for further starts. Only forms in which every ligand is whole and bonded to the reacting atom, and no other metal atom has moved by over 1.6 Å, were counted. Those counts include a deeper search, from new starts and with more moves of anions, for the surface with 2 Cl and 1 NH₃ on its Co atom and 2 H on its O atoms, the surface with 2 Cl and 2 NH₃ on its Co atom and 2 H on its O atoms and the surface without its Co atom and with 2 H in its place. Some of its starts had the Cl and OH where other ligands' searches had put them. The vacancy was also searched without the limit on moves, which gained 0.1 eV at most. Molecules' shapes and spins were searched with the learned potential OrbMol-v2. DFT relaxed the lowest one or few of each, and its own lowest is given. A lower form may exist.", "crystal": "The bulk crystal is CoO in the space group Fm-3m, relaxed in r²SCAN+rVV10, with a 8×8×8 mesh of k-points. It starts as an antiferromagnet, and its largest moment in μB ends at 2.6 in HSE06-D3(BJ), 2.4 in RPBE, 2.4 in rev-vdW-DF2 and 2.5 in r²SCAN+rVV10."}, "known_errors": ["This sort of step hasn't been checked against measurements on surfaces.", "A search with twice the effort and another seed led DFT to a form of one of the changed surfaces over 0.1 eV lower in 11 of 46 repeated cases (by up to 1.33 eV). Those repeats were made without any deeper search. On halides, slabs with 1.5 to 2.1 times the atoms changed 12 cases' energies by 0.076 eV on average (2.1% of their mean size), and by at most 0.22. VASP, on the same structures and where it found the same total moments, changed 26 cases' energies by 0.035 eV on average (1.3% of their mean size), and by at most 0.18. A finer k-mesh changed 24 cases' energies by 0.007 eV on average (0.2% of their mean size), and by at most 0.08.", "With two or more ligands on the atom, one search alone can miss a far lower form. ", "Molecules and crystals passed our check of the changes between like cases, against measured or tabulated enthalpies, which include the vibrations that these energies lack. r²SCAN+rVV10's mean errors, with their shares of the enthalpies' mean size, were 0.17 eV (5%) for 19 sublimations of halides, 0.10 eV (9%) for 13 gaseous dimers and adducts, 0.31 eV (33%) for 9 gas reactions that each exchange two to four F for Cl (half of it from InF₃ alone) and 0.33 eV (35%) for 4 reactions that form gaseous acetylacetonates. In the first two groups its values mostly lie above the enthalpies. On r²SCAN+rVV10's structures the four shares were 4, 8, 50 and 52% in HSE06-D3(BJ); 11, 10, 39 and 46% in rev-vdW-DF2; 43, 42, 41 and 53% in RPBE; 4, 5, 35 and 24% in ωB97M-V.", "Energies are electronic ones, extrapolated to no smearing, with no zero-point, thermal or entropy terms and no spin–orbit coupling. They hold for this slab and coverage, and the slab's size wasn't varied for this case.", "These are differences between minima. No barrier was calculated, nor any decomposition of the ligands, and each gas is the one written molecule, though some would condense or form larger ones."], "doubts": ["Some of these results are doubtful; see the notes after them."], "values": [{"quantity": "energy to take up the last ligand", "definition": "[the surface with 2 Cl and 1 NH₃ on its Co atom and 2 H on its O atoms] + NH₃ → [the surface with 2 Cl and 2 NH₃ on its Co atom and 2 H on its O atoms]", "eV": {"r²SCAN+rVV10": -0.53, "HSE06-D3(BJ)": -0.4, "rev-vdW-DF2": -0.59, "RPBE": -0.1}, "agreement": "The 3 methods with dispersion agree on the sign, and span 0.19 eV, or 36% of r²SCAN+rVV10's value. RPBE, without dispersion, has the same sign as r²SCAN+rVV10."}, {"quantity": "energy for the atom to leave with its ligands", "definition": "[the surface with 2 Cl and 2 NH₃ on its Co atom and 2 H on its O atoms] → [the surface without its Co atom and with 2 H in its place] + CoCl₂(NH₃)₂", "eV": {"r²SCAN+rVV10": 2.38, "HSE06-D3(BJ)": 2.32, "rev-vdW-DF2": 2.17, "RPBE": 0.4}, "agreement": "The 3 methods with dispersion agree on the sign, and span 0.21 eV, or 9% of r²SCAN+rVV10's value. RPBE, without dispersion, has the same sign as r²SCAN+rVV10."}, {"quantity": "energy of the whole removal from this site", "definition": "[the starting surface] + 2 HCl + 2 NH₃ → [the surface without its Co atom and with 2 H in its place] + CoCl₂(NH₃)₂", "eV": {"r²SCAN+rVV10": -2.26, "HSE06-D3(BJ)": -2.03, "rev-vdW-DF2": -2.59, "RPBE": -2.28}, "agreement": "The 3 methods with dispersion agree on the sign, and span 0.56 eV, or 25% of r²SCAN+rVV10's value. RPBE, without dispersion, has the same sign as r²SCAN+rVV10."}, {"quantity": "energy of the whole removal from the bulk crystal", "definition": "[one Co atom's share of the bulk crystal] + 2 HCl + 2 NH₃ → CoCl₂(NH₃)₂ + H₂O", "eV": {"r²SCAN+rVV10": -1.59, "HSE06-D3(BJ)": -1.73, "rev-vdW-DF2": -1.59, "RPBE": -2.09}, "agreement": "The 3 methods with dispersion agree on the sign, and span 0.14 eV, or 9% of r²SCAN+rVV10's value. RPBE, without dispersion, has the same sign as r²SCAN+rVV10."}], "notes": ["With 2 Cl and 1 NH₃, a form with a ligand on a neighbouring atom may lie lower.", "With 2 Cl and 1 NH₃, the Co atom has moved 2.3 Å from its site, and is already partly removed.", "With 2 Cl and 2 NH₃, a form with a ligand on a neighbouring atom may lie lower.", "With 2 Cl and 2 NH₃, the Co atom has moved 3.0 Å from its site, and is already partly removed.", "For CoCl₂(NH₃)₂, a form whose total moment is 2 μB smaller lies only 0.13 eV higher in r²SCAN+rVV10. The other methods didn't calculate it.", "In rev-vdW-DF2 a slab has next to no gap where r²SCAN+rVV10 gives it one, so those values are less sure.", "HSE06-D3(BJ)'s values are less sure, since the program warned of the starting surface, the surface with 2 Cl and 1 NH₃ on its Co atom and 2 H on its O atoms, the surface with 2 Cl and 2 NH₃ on its Co atom and 2 H on its O atoms and the surface without its Co atom and with 2 H in its place (dispersion reference change).", "D3's coefficients for Co switch near these structures, by a step of about 0.08 eV for each such atom, so HSE06-D3(BJ)'s values, and any that build on them, are less sure."], "states": {"about": "All of these are r²SCAN+rVV10's, unless a key names another method. An atom's number is its place in the cell, and a bonded neighbour is any atom within about 1.3 times the sum of the covalent radii. Atoms' moments are Hirshfeld's. A slab's gap and edges are those of the whole thin slab at its k-points, surface states and underside included, so they aren't the material's own. Where a molecule has no bound empty level, its LUMO is a state of its box. The dipole is the whole cell's, and is positive where its positive end is on top. Numbers differ from state to state. Positions are those of the reacting atom, its ligands and their bonded neighbours, or of the atoms around a vacancy, with the vacuum along +z.", "each": [{"state": "the starting surface", "formula": "Co₆₄O₆₄", "bonded_neighbours_Å": {"Co55": "O103 2.09, O106 2.09, O81 2.10, O108 2.12, O105 2.12"}, "bonds_that_tie_it_to_the_surface_Å": {"Co55": [2.09, 2.09, 2.1, 2.12, 2.12]}, "bader_charges_e": {"Co55": 1.3}, "moments_muB": {"cell": 0.0, "Co55": 2.58, "sizes on the other Co": "2.53 to 2.58"}, "gap_eV": {"r²SCAN+rVV10": 1.05, "HSE06-D3(BJ)": 3.11}, "band_edges_from_the_vacuum_eV": {"r²SCAN+rVV10": {"highest_filled": -4.02, "lowest_empty": -2.96}, "HSE06-D3(BJ)": {"highest_filled": -5.07, "lowest_empty": -1.96}}, "dipole_e_Å": -0.01, "positions_Å": "Co55 2.99 6.04 12.30; O81 2.99 5.98 10.21; O103 1.49 7.51 12.33; O105 1.49 4.53 12.33; O106 4.48 7.51 12.33; O108 4.48 4.53 12.33"}, {"state": "the surface with 2 Cl and 1 NH₃ on its Co atom and 2 H on its O atoms", "formula": "Co₆₄NH₅O₆₄Cl₂", "other_starts_relaxed_by_dft_lie_higher_by_eV": [0.0, 0.21, 0.22], "bonded_neighbours_Å": {"Co55": "O106 1.88, N133 2.07, Cl130 2.27, Cl131 2.28", "H129": "O108 0.97", "H132": "O103 0.97"}, "bonds_that_tie_it_to_the_surface_Å": {"Co55": [1.88]}, "ligands'_bonds_to_metal_atoms_Å": ["Cl: Cl130–Co55 2.27, Cl130–Co60 2.43", "Cl: Cl131–Co55 2.28, Cl131–Co56 2.42", "NH₃: N133–Co55 2.07"], "rise_from_its_starting_place_Å": 1.77, "bader_charges_e": {"Co55": 1.14, "Cl130": -0.67, "Cl131": -0.67, "N133": -1.17, "sum over the ligands": -1.25}, "moments_muB": {"cell": 0.0, "Co55": 2.48, "sizes on the other Co": "2.52 to 2.58"}, "gap_eV": {"r²SCAN+rVV10": 0.94, "HSE06-D3(BJ)": 3.13}, "dipole_e_Å": -0.07}, {"state": "the surface with 2 Cl and 2 NH₃ on its Co atom and 2 H on its O atoms", "formula": "Co₆₄N₂H₈O₆₄Cl₂", "other_starts_relaxed_by_dft_lie_higher_by_eV": [0.02, 0.03, 0.59], "bonded_neighbours_Å": {"Co55": "O106 1.94, N132 2.06, N136 2.10, Cl129 2.36, Cl130 2.54", "H131": "O103 0.97", "H140": "O105 0.96"}, "bonds_that_tie_it_to_the_surface_Å": {"Co55": [1.94]}, "ligands'_bonds_to_metal_atoms_Å": ["Cl: Cl129–Co55 2.36, Cl129–Co60 2.48", "Cl: Cl130–Co55 2.54, Cl130–Co56 2.39", "NH₃: N132–Co55 2.06", "NH₃: N136–Co55 2.10"], "rise_from_its_starting_place_Å": 2.06, "bader_charges_e": {"Co55": 1.19, "Cl129": -0.7, "Cl130": -0.71, "N132": -1.15, "N136": -1.12, "sum over the ligands": -1.24}, "moments_muB": {"cell": 0.0, "Co55": 2.52, "sizes on the other Co": "2.49 to 2.58"}, "gap_eV": {"r²SCAN+rVV10": 0.99, "HSE06-D3(BJ)": 3.07}, "band_edges_from_the_vacuum_eV": {"r²SCAN+rVV10": {"highest_filled": -3.72, "lowest_empty": -2.74}, "HSE06-D3(BJ)": {"highest_filled": -4.77, "lowest_empty": -1.7}}, "dipole_e_Å": 0.22, "positions_Å": "Co55 4.71 7.38 14.37; Co56 3.01 9.14 12.42; Co60 6.03 5.94 12.42; O103 1.04 7.44 12.54; O105 1.57 4.25 12.41; O106 4.59 7.69 12.46; Cl129 6.61 6.05 14.83; Cl130 2.62 8.76 14.75; H131 1.53 7.51 13.39; N132 3.59 5.70 14.76; H133 3.98 5.18 15.55; H134 3.78 5.12 13.92; H135 2.60 5.81 14.91; N136 5.59 9.10 15.21; H137 5.25 9.94 14.75; H138 6.61 9.09 15.19; H139 5.31 9.16 16.18; H140 1.71 5.07 12.90"}, {"state": "NH₃", "formula": "NH₃", "bader_charges_e": {"N1": -1.05}}, {"state": "the surface without its Co atom and with 2 H in its place", "formula": "Co₆₃H₂O₆₄", "other_starts_relaxed_by_dft_lie_higher_by_eV": [0.19], "bonded_neighbours_Å": {"H128": "O105 0.97", "H129": "O104 0.97", "O105": "H128 0.97, Co59 2.07, Co49 2.09, Co25 2.14", "O80": "Co27 2.03, Co23 2.03, Co25 2.05, Co47 2.07, Co14 2.07", "O104": "H129 0.97, Co61 2.03, Co54 2.04, Co27 2.22", "O102": "Co52 2.01, Co55 2.03, Co50 2.05, Co14 2.11", "O107": "Co60 1.94, Co61 2.02, Co59 2.02, Co47 2.08", "Co55": "O102 2.03, O78 2.03, O99 2.03, O96 2.07", "Co61": "O111 2.00, O107 2.02, O104 2.03, O84 2.10", "Co50": "O103 2.00, O73 2.02, O98 2.05, O102 2.05"}, "moments_muB": {"cell": -3.0, "sizes on the other Co": "2.52 to 2.58"}, "gap_eV": {"r²SCAN+rVV10": 1.03, "HSE06-D3(BJ)": 3.08}, "dipole_e_Å": 0.06, "positions_Å": "Co50 -0.12 6.24 12.24; Co55 2.77 9.10 12.23; Co61 3.20 2.97 12.32; O80 2.99 5.97 10.12; O102 1.33 7.68 12.38; O104 1.61 4.23 12.49; O105 4.66 7.39 12.37; O107 4.70 4.32 12.35; H128 3.91 7.10 12.92; H129 1.80 4.95 13.10"}, {"state": "CoCl₂(NH₃)₂", "formula": "CoN₂H₆Cl₂", "other_starts_relaxed_by_dft_lie_higher_by_eV": [0.13], "bonded_neighbours_Å": {"Co1": "N8 2.07, N4 2.07, Cl3 2.19, Cl2 2.19"}, "bader_charges_e": {"Co1": 1.17, "Cl2": -0.7, "Cl3": -0.7, "N4": -1.1, "N8": -1.1}, "moments_muB": {"molecule": 3.0, "Co1": 2.58, "Cl2": 0.14, "Cl3": 0.14}, "homo_lumo_gap_eV": {"r²SCAN+rVV10": 1.98, "HSE06-D3(BJ)": 4.49}, "positions_Å": "Co1 8.44 8.55 7.33; Cl2 10.03 9.81 6.49; Cl3 6.77 7.45 6.44; N4 7.45 9.91 8.54; H5 7.79 10.83 8.28; H6 7.53 9.83 9.55; H7 6.46 9.86 8.30; N8 9.56 7.02 8.17; H9 9.49 6.84 9.17; H10 10.53 7.19 7.95; H11 9.27 6.17 7.70"}, {"state": "HCl", "formula": "HCl", "bonded_neighbours_Å": {"H1": "Cl2 1.28"}, "bader_charges_e": {"H1": 0.29, "Cl2": -0.29}}, {"state": "H₂O", "formula": "H₂O", "bonded_neighbours_Å": {"H1": "O2 0.96"}, "bader_charges_e": {"H1": 0.57, "O2": -1.14}}]}, "notes_on_the_results": {"doubts": ["The relaxation of the surface without its Co atom and with 2 H in its place ran out of steps, with a largest force of 0.04 eV/Å."]}, "run_times": ["r²SCAN+rVV10 relaxation in our DFT code, with the learned potential PET-MAD choosing the steps, 16 runs (128 to 140 atoms): 1,036 to 12,988 s each on 16 vCPUs (AMD EPYC, Intel Xeon).", "r²SCAN+rVV10 single point in our DFT code, with a search for lower electronic states, 13 runs (128 to 140 atoms): 737 to 3,513 s each on 16 vCPUs (AMD EPYC, Intel Xeon, Intel Xeon 6975P-C, Intel Xeon Platinum 8375C).", "search for low forms with the learned potential PET-MAD and D3(BJ), 18 runs (129 to 145 atoms): 798 to 4,181 s each on 16 vCPUs (AMD EPYC, Intel Xeon).", "search for low forms with the learned potential PET-MAD and D3(BJ) (128 atoms): 2,340 s on 32 vCPUs (AMD EPYC).", "rev-vdW-DF2 single point in our DFT code, with a search for lower electronic states, 5 runs (128 to 140 atoms): 273 to 721 s each on 16 vCPUs (AMD EPYC, Intel Xeon 6975P-C).", "RPBE single point in our DFT code, with a search for lower electronic states, 5 runs (128 to 140 atoms): 456 to 1,137 s each on 16 vCPUs (AMD EPYC, AMD EPYC 9755).", "HSE06-D3(BJ) single point in our DFT code, with a search for lower electronic states (128 atoms): 78 s on one H200.", "anneals by molecular dynamics, and relaxations with a learned potential, and not DFT, 4 runs (129 to 140 atoms): 111 to 148 s each on one shared H100.", "HSE06-D3(BJ) single point in our DFT code, with a search for lower electronic states, 2 runs (136 to 140 atoms): 156 to 206 s each on one H100.", "search for a molecule's low forms with the learned potential OrbMol-v2, 4 runs (2 to 11 atoms): 8 to 48 s each on 8 vCPUs (AMD EPYC).", "r²SCAN+rVV10 relaxation of a molecule in our DFT code, with the learned potential OrbMol-v2 choosing the steps, 5 runs (2 to 11 atoms): 13 to 209 s each on 16 vCPUs (AMD EPYC).", "r²SCAN+rVV10 single point of a molecule in our DFT code, with a search for lower electronic states, 3 runs (2 to 4 atoms): 32 to 37 s each on 8 vCPUs (AMD EPYC).", "rev-vdW-DF2 single point of a molecule in our DFT code, with a search for lower electronic states, 3 runs (2 to 4 atoms): 18 to 23 s each on 8 vCPUs (AMD EPYC).", "RPBE single point of a molecule in our DFT code, with a search for lower electronic states, 3 runs (2 to 4 atoms): 9 to 12 s each on 8 vCPUs (AMD EPYC).", "HSE06-D3(BJ) single point of a molecule in our DFT code, with a search for lower electronic states, 3 runs (2 to 4 atoms): 17 to 23 s each on 8 vCPUs (AMD EPYC).", "ωB97M-V single point of a molecule in our DFT code, with a search for lower electronic states, 3 runs (2 to 4 atoms): 60 to 68 s each on 8 vCPUs (AMD EPYC).", "HSE06-D3(BJ) single point in our DFT code, with a search for lower electronic states, 2 runs (129 atoms): 5,246 to 6,693 s each on 16 vCPUs (AMD EPYC).", "r²SCAN+rVV10 single point of a molecule in our DFT code, with a search for lower electronic states, 2 runs (11 atoms): 95 to 98 s each on 16 vCPUs (AMD EPYC).", "rev-vdW-DF2 single point of a molecule in our DFT code, with a search for lower electronic states (11 atoms): 69 s on 16 vCPUs (AMD EPYC).", "RPBE single point of a molecule in our DFT code, with a search for lower electronic states (11 atoms): 30 s on 16 vCPUs (AMD EPYC).", "HSE06-D3(BJ) single point of a molecule in our DFT code, with a search for lower electronic states (11 atoms): 24 s on one H200.", "ωB97M-V single point of a molecule in our DFT code, with a search for lower electronic states (11 atoms): 31 s on one H200.", "r²SCAN+rVV10 single point of the bulk crystal in our DFT code, with a search for lower electronic states (4 atoms): 20 s on 16 vCPUs (AMD EPYC).", "rev-vdW-DF2 single point of the bulk crystal in our DFT code, with a search for lower electronic states (4 atoms): 9 s on 16 vCPUs (AMD EPYC).", "RPBE single point of the bulk crystal in our DFT code, with a search for lower electronic states (4 atoms): 10 s on 16 vCPUs (AMD EPYC).", "HSE06-D3(BJ) single point of the bulk crystal in our DFT code, with a search for lower electronic states (4 atoms): 21 s on one H200."]}